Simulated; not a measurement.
{"material": "amorphous Mg₀.₆Zr₀.₄O₁.₄ on monolayer MoS₂", "family": "amorphous insulators on monolayer channels", "design": {"channel": "MoS2", "host": "Mg", "guest": "Zr", "share": 0.4, "nitrogen": 0}, "what": "one periodic stack of amorphous Mg₀.₆Zr₀.₄O₁.₄ and monolayer MoS₂, with two interfaces", "formula": "Mg31Mo12Zr21H8O77S24", "method": "A stack is periodic, with one perfect trigonal prismatic sheet of 12 formula units between the two faces of a film of the insulator. The film was melted and quenched alone by the learned potential PET-MAD, with every mass set to 25 u, and four hydrogens on each face, which extra anions balance (two H₂O in an oxide). Restraints kept it within 21 Å, the anions apart, and each hydrogen on an anion near its face. That potential, with D3's dispersion, laid the sheet on the film and set the stack's height. Then r²SCAN+rVV10 relaxed its atoms for up to about eight steps at Γ, and r²SCAN at one other k-point lined up the sheet and the film's middle by the potentials at their atoms. The insulator's edges are medians over 6 cells of the glass alone, which PET-MAD quenched and r²SCAN relaxed. They are from PBE0 with 1/ε∞ of exact exchange, in one snapshot of PET-MAD's zero-point and 300 K vibrations. The sheet is cut from the 2H crystal, as r²SCAN+rVV10 relaxes that. Its edges are the free sheet's in HSE06, each moved as spin–orbit coupling moves r²SCAN's. The code is our DFT code, but for the crystal, the spin–orbit shifts and the glass's ε∞, which are VASP's.", "check_against_measurements": {"summary": "This method failed its check, against 20 barriers for holes by photoemission on MoS₂ and WS₂ of one or more layers. A change of insulator was 1.31 eV off (root mean square), where 0.5 was allowed and predicting no change gives 1.28. The values were 1.0 eV off, and the worst, one each of TiO₂ and ZnO, 2.5 eV. Three changes of channel on silica were 0.95 eV off, against 0.57. Six conduction edges by internal photoemission were from 0.4 eV too low to 1.4 eV too high. These figures are from before hydrogen was tethered to the anions in the melt. The channel's gap, which the barrier for electrons subtracts, is unchecked, as are the density, the permittivity and the bonds.", "properties": {}}, "caveats": ["The barriers rest on the dipoles of the film's faces, which the potential and the assumed amount of hydrogen set, and the standard errors leave that out. The potential feels no long-range field, and nothing keeps a film unpolarised. So a stack's barriers are for the film's middle, between faces whose own can differ by 2 eV. An insulator that is grown on a sheet may meet it quite differently, and its screening of the sheet's gap isn't included.", "A stack has a gap if r²SCAN gives it over 0.3 eV at its one k-point. The others are averaged in, and the mean is unsound if they are the majority.", "By our own rule, a cell is partly crystallised if its cations' strongest Bragg peak is over half a perfect crystal's. Glassy ones have 0.15 to 0.4 of it, and some lie between.", "The hybrid's gaps of these glasses can miss those of real films by about 2 eV either way. Silica's is 9.9 eV against a measured 8.9 (Afanas'ev and Stesmans, 2000).", "The quick quench leaves defects in some films, such as molecules of water, or silicon with under four anions."], "this_stack": {"electron_barrier_ev": 2.723, "hole_barrier_ev": 1.205, "r2scan_gap_at_one_k_point_ev": 1.95}, "mean_of_all_stacks": {"electron_barrier_ev": 2.899, "hole_barrier_ev": 1.03, "percent_with_a_gap": 100.0}, "partly_crystallised": false, "strongest_bragg_peak_of_the_cations": 0.239, "closest_pair_across_without_hydrogen": {"atoms": "S–O", "angstrom": 2.75}, "hydrogens_on_no_anion": 0, "quench_ps": 15.0, "structure_from_learned_potential": {"lattice_angstrom": [[11.0, 0.0, 0.0], [-5.5, 9.526, 0.0], [0.0, 0.0, 23.858]], "sites_fractional": [["Mo", 0.1717, 0.6821, 0.0647], ["S", 0.8415, 0.3521, 0.001], ["S", 0.8384, 0.3492, 0.1309], ["Mo", 0.337, 0.0153, 0.0639], ["S", 0.0024, 0.6803, 0.0003], ["S", 0.006, 0.6842, 0.1303], ["Mo", 0.1712, 0.1825, 0.0644], ["S", 0.8391, 0.8521, 0.0007], ["S", 0.8373, 0.8487, 0.1291], ["Mo", 0.3381, 0.5157, 0.0642], ["S", 0.0039, 0.1837, 0.0003], ["S", 0.0056, 0.1823, 0.1305], ["Mo", 0.5049, 0.8488, 0.0644], ["S", 0.1711, 0.5154, 0.9996], ["S", 0.1736, 0.5171, 0.1301], ["Mo", 0.5037, 0.3507, 0.0637], ["S", 0.1708, 0.0159, 0.9987], ["S", 0.1721, 0.0168, 0.1297], ["Mo", 0.6705, 0.682, 0.0643], ["S", 0.3371, 0.3493, 0.9987], ["S", 0.3379, 0.3496, 0.1294], ["Mo", 0.8379, 0.017, 0.0653], ["S", 0.5047, 0.6825, 0.9988], ["S", 0.5043, 0.6824, 0.1296], ["Mo", 0.6733, 0.1829, 0.0645], ["S", 0.3378, 0.8484, 0.999], ["S", 0.3393, 0.8499, 0.1294], ["Mo", 0.8378, 0.5156, 0.066], ["S", 0.5049, 0.183, 0.9994], ["S", 0.506, 0.1856, 0.1271], ["Mo", 0.0056, 0.85, 0.0647], ["S", 0.6725, 0.5156, 0.9994], ["S", 0.6693, 0.5159, 0.1299], ["Mo", 0.0061, 0.3501, 0.0658], ["S", 0.6714, 0.0157, 0.9998], ["S", 0.67, 0.0154, 0.13], ["Mg", 0.6063, 0.8879, 0.3834], ["O", 0.5153, 0.9262, 0.5675], ["Mg", 0.1743, 0.536, 0.8032], ["O", 0.446, 0.4765, 0.3044], ["Mg", 0.6516, 0.7269, 0.8349], ["Zr", 0.4328, 0.898, 0.2852], ["Zr", 0.8673, 0.0265, 0.7913], ["Mg", 0.0587, 0.6504, 0.5053], ["O", 0.8276, 0.0124, 0.3508], ["O", 0.5757, 0.04, 0.3494], ["O", 0.0668, 0.5814, 0.5798], ["O", 0.8506, 0.9996, 0.4745], ["Mg", 0.2019, 0.2401, 0.8331], ["O", 0.3973, 0.7527, 0.3487], ["O", 0.0246, 0.6038, 0.6979], ["O", 0.6989, 0.9267, 0.8539], ["O", 0.5916, 0.1065, 0.4741], ["O", 0.888, 0.6517, 0.7803], ["O", 0.2314, 0.6465, 0.4904], ["Mg", 0.0745, 0.4423, 0.4237], ["O", 0.6029, 0.1815, 0.6409], ["O", 0.5592, 0.831, 0.4656], ["Mg", 0.2704, 0.9902, 0.8587], ["O", 0.3097, 0.9236, 0.4417], ["O", 0.1297, 0.1098, 0.5248], ["O", 0.2756, 0.4398, 0.8193], ["O", 0.1796, 0.4559, 0.7178], ["O", 0.8411, 0.9897, 0.5786], ["O", 0.3719, 0.1837, 0.4618], ["Zr", 0.6945, 0.0201, 0.5228], ["O", 0.0691, 0.6221, 0.3892], ["O", 0.3225, 0.0115, 0.5569], ["O", 0.2355, 0.8176, 0.6532], ["Zr", 0.2615, 0.6597, 0.6889], ["O", 0.4211, 0.9424, 0.8523], ["O", 0.5618, 0.5374, 0.7912], ["O", 0.8858, 0.8813, 0.264], ["Zr", 0.2134, 0.519, 0.5564], ["Mg", 0.0215, 0.7018, 0.6281], ["Zr", 0.8775, 0.6099, 0.4017], ["O", 0.5541, 0.8346, 0.2577], ["Zr", 0.627, 0.0654, 0.8492], ["Zr", 0.278, 0.303, 0.475], ["O", 0.5538, 0.3522, 0.5554], ["Zr", 0.8919, 0.6016, 0.8574], ["Zr", 0.1947, 0.0857, 0.7197], ["O", 0.1019, 0.7873, 0.8769], ["Zr", 0.8993, 0.8731, 0.5219], ["O", 0.9671, 0.8093, 0.3808], ["O", 0.4835, 0.458, 0.6633], ["Zr", 0.5979, 0.3644, 0.6397], ["Mg", 0.9987, 0.1936, 0.5483], ["O", 0.7036, 0.6971, 0.529], ["Zr", 0.4525, 0.1057, 0.3948], ["Zr", 0.8803, 0.4482, 0.742], ["O", 0.1649, 0.4393, 0.3512], ["Zr", 0.2551, 0.3278, 0.3368], ["Zr", 0.523, 0.3134, 0.8097], ["O", 0.0716, 0.1551, 0.761], ["O", 0.9815, 0.4888, 0.8196], ["O", 0.4408, 0.6711, 0.7258], ["Mg", 0.7692, 0.2924, 0.4586], ["O", 0.0266, 0.8065, 0.4869], ["Mg", 0.2819, 0.0945, 0.2846], ["O", 0.7068, 0.4269, 0.8556], ["O", 0.6778, 0.5508, 0.4418], ["Mg", 0.2005, 0.6206, 0.3329], ["Mg", 0.4882, 0.1729, 0.5219], ["O", 0.639, 0.3061, 0.3963], ["Zr", 0.3794, 0.4705, 0.7433], ["Zr", 0.8888, 0.9225, 0.6557], ["Mg", 0.159, 0.8339, 0.3861], ["O", 0.628, 0.717, 0.3752], ["O", 0.4056, 0.0513, 0.2395], ["Mg", 0.1862, 0.0587, 0.5972], ["O", 0.2415, 0.7238, 0.7676], ["O", 0.558, 0.1607, 0.7837], ["O", 0.0866, 0.1199, 0.651], ["O", 0.786, 0.1518, 0.7879], ["Mg", 0.7277, 0.5148, 0.527], ["O", 0.1519, 0.1704, 0.283], ["Mg", 0.9026, 0.3846, 0.6026], ["Mg", 0.5278, 0.6132, 0.6087], ["O", 0.3569, 0.6331, 0.6162], ["Mg", 0.7811, 0.1744, 0.3402], ["Mg", 0.3904, 0.8418, 0.492], ["O", 0.1235, 0.3556, 0.4921], ["O", 0.2979, 0.9661, 0.3361], ["O", 0.7908, 0.7133, 0.8831], ["O", 0.6917, 0.4285, 0.723], ["O", 0.0728, 0.3474, 0.6031], ["O", 0.5067, 0.9405, 0.7025], ["O", 0.9927, 0.858, 0.5944], ["O", 0.8751, 0.311, 0.6859], ["Mg", 0.9496, 0.1245, 0.4126], ["O", 0.3569, 0.2006, 0.86], ["Mg", 0.5028, 0.673, 0.3066], ["O", 0.695, 0.2107, 0.9064], ["Mg", 0.0865, 0.7746, 0.7507], ["O", 0.6962, 0.7413, 0.6579], ["O", 0.8932, 0.2694, 0.4076], ["Zr", 0.4204, 0.9872, 0.6295], ["Mg", 0.8221, 0.8255, 0.3401], ["Mg", 0.0385, 0.267, 0.6818], ["O", 0.4103, 0.4489, 0.4159], ["O", 0.0147, 0.8787, 0.7047], ["O", 0.2295, 0.9684, 0.7763], ["O", 0.3566, 0.2726, 0.7543], ["Mg", 0.3878, 0.9288, 0.7695], ["O", 0.0133, 0.0923, 0.8624], ["O", 0.7942, 0.5015, 0.6084], ["Zr", 0.5534, 0.6383, 0.4608], ["O", 0.8686, 0.2046, 0.2673], ["O", 0.8089, 0.0283, 0.6991], ["O", 0.7617, 0.5567, 0.333], ["O", 0.4035, 0.2371, 0.3442], ["O", 0.8237, 0.2245, 0.5386], ["Mg", 0.9427, 0.0765, 0.2749], ["Zr", 0.5692, 0.438, 0.3647], ["O", 0.7509, 0.8208, 0.7659], ["O", 0.4028, 0.5111, 0.5225], ["O", 0.874, 0.4985, 0.4785], ["Mg", 0.2119, 0.9924, 0.4892], ["Mg", 0.6169, 0.8366, 0.7081], ["O", 0.1551, 0.2079, 0.4078], ["Mg", 0.6942, 0.1331, 0.7078], ["Mg", 0.7211, 0.6349, 0.7335], ["O", 0.227, 0.7224, 0.264], ["O", 0.3322, 0.1112, 0.6575], ["H", 0.8807, 0.2666, 0.2371], ["H", 0.8694, 0.8263, 0.231], ["H", 0.4491, 0.0926, 0.2041], ["H", 0.1692, 0.7173, 0.233], ["H", 0.9785, 0.0781, 0.9001], ["H", 0.7079, 0.3018, 0.8936], ["H", 0.1563, 0.7589, 0.8995], ["H", 0.8319, 0.7867, 0.9109]]}, "structure_after_r2scan": {"lattice_angstrom": [[11.0, 0.0, 0.0], [-5.5, 9.526, 0.0], [0.0, 0.0, 23.858]], "sites_fractional": [["Mo", 0.1665, 0.6863, 0.0671], ["S", 0.8357, 0.3565, 0.0029], ["S", 0.8332, 0.3526, 0.1333], ["Mo", 0.3334, 0.02, 0.0661], ["S", 0.9974, 0.6842, 0.0024], ["S", 0.0008, 0.688, 0.1332], ["Mo", 0.1669, 0.1867, 0.0665], ["S", 0.8338, 0.8553, 0.0021], ["S", 0.8325, 0.8527, 0.1318], ["Mo", 0.3333, 0.5201, 0.0664], ["S", 0.9993, 0.1877, 0.0018], ["S", 0.0012, 0.1866, 0.1328], ["Mo", 0.5005, 0.853, 0.0667], ["S", 0.1659, 0.5201, 0.0013], ["S", 0.1683, 0.521, 0.1328], ["Mo", 0.4996, 0.3546, 0.066], ["S", 0.1663, 0.0196, 0.0007], ["S", 0.1679, 0.0206, 0.1321], ["Mo", 0.666, 0.6862, 0.0666], ["S", 0.3326, 0.3534, 0.0005], ["S", 0.3332, 0.3535, 0.132], ["Mo", 0.8329, 0.0207, 0.0675], ["S", 0.5003, 0.6866, 0.0007], ["S", 0.4996, 0.6862, 0.1321], ["Mo", 0.668, 0.187, 0.0665], ["S", 0.3329, 0.8523, 0.0011], ["S", 0.3343, 0.8538, 0.1317], ["Mo", 0.8325, 0.52, 0.0685], ["S", 0.501, 0.1874, 0.0009], ["S", 0.5016, 0.1892, 0.1298], ["Mo", 0.0005, 0.8538, 0.0669], ["S", 0.6675, 0.5203, 0.0013], ["S", 0.6642, 0.52, 0.1328], ["Mo", 0.0009, 0.3545, 0.0678], ["S", 0.6669, 0.0197, 0.0016], ["S", 0.6657, 0.0197, 0.1328], ["Mg", 0.6065, 0.8872, 0.3819], ["O", 0.5187, 0.9258, 0.5668], ["Mg", 0.1747, 0.5335, 0.8023], ["O", 0.4453, 0.4717, 0.3002], ["Mg", 0.6543, 0.7266, 0.8368], ["Zr", 0.4268, 0.894, 0.2844], ["Zr", 0.8669, 0.0247, 0.7903], ["Mg", 0.0604, 0.6504, 0.502], ["O", 0.8229, 0.0136, 0.3511], ["O", 0.5704, 0.0342, 0.3468], ["O", 0.0681, 0.5785, 0.5768], ["O", 0.8618, 0.0087, 0.4735], ["Mg", 0.2015, 0.2381, 0.8335], ["O", 0.3959, 0.7491, 0.3463], ["O", 0.0285, 0.6016, 0.6964], ["O", 0.7012, 0.928, 0.8548], ["O", 0.5985, 0.1082, 0.4726], ["O", 0.8904, 0.65, 0.7791], ["O", 0.2318, 0.642, 0.4873], ["Mg", 0.0832, 0.4463, 0.4225], ["O", 0.6077, 0.1821, 0.6405], ["O", 0.5658, 0.8297, 0.4644], ["Mg", 0.2718, 0.9878, 0.8586], ["O", 0.3204, 0.926, 0.4435], ["O", 0.138, 0.1133, 0.5244], ["O", 0.2765, 0.4393, 0.8208], ["O", 0.1813, 0.4531, 0.7185], ["O", 0.8445, 0.988, 0.5766], ["O", 0.382, 0.1892, 0.4609], ["Zr", 0.698, 0.0183, 0.5218], ["O", 0.0686, 0.62, 0.3899], ["O", 0.3351, 0.0242, 0.5588], ["O", 0.2391, 0.8155, 0.6517], ["Zr", 0.2608, 0.656, 0.6872], ["O", 0.4219, 0.9371, 0.8535], ["O", 0.5622, 0.5361, 0.7926], ["O", 0.8843, 0.8838, 0.2652], ["Zr", 0.2139, 0.5154, 0.5536], ["Mg", 0.0194, 0.696, 0.6258], ["Zr", 0.8678, 0.5909, 0.3959], ["O", 0.5431, 0.8285, 0.2528], ["Zr", 0.6277, 0.0647, 0.8499], ["Zr", 0.2814, 0.3035, 0.4729], ["O", 0.5601, 0.3562, 0.5565], ["Zr", 0.894, 0.6001, 0.856], ["Zr", 0.1947, 0.0841, 0.7205], ["O", 0.1032, 0.7837, 0.8786], ["Zr", 0.9136, 0.88, 0.5173], ["O", 0.9508, 0.7923, 0.3824], ["O", 0.4829, 0.4514, 0.6656], ["Zr", 0.6019, 0.364, 0.6404], ["Mg", 0.0011, 0.1928, 0.5457], ["O", 0.7222, 0.7012, 0.5196], ["Zr", 0.4527, 0.1016, 0.394], ["Zr", 0.8828, 0.4468, 0.7406], ["O", 0.1666, 0.4417, 0.3482], ["Zr", 0.2548, 0.3284, 0.335], ["Zr", 0.5219, 0.3128, 0.8128], ["O", 0.0714, 0.1541, 0.7613], ["O", 0.9821, 0.4869, 0.8186], ["O", 0.4433, 0.6671, 0.7214], ["Mg", 0.7751, 0.293, 0.459], ["O", 0.0497, 0.8208, 0.4843], ["Mg", 0.267, 0.0818, 0.2883], ["O", 0.7077, 0.4286, 0.8581], ["O", 0.6718, 0.5385, 0.435], ["Mg", 0.197, 0.6232, 0.3317], ["Mg", 0.4995, 0.1789, 0.5214], ["O", 0.6461, 0.2992, 0.3896], ["Zr", 0.3805, 0.469, 0.7449], ["Zr", 0.8923, 0.9204, 0.6526], ["Mg", 0.1497, 0.8321, 0.395], ["O", 0.6257, 0.7155, 0.3721], ["O", 0.3919, 0.0459, 0.2405], ["Mg", 0.1945, 0.0651, 0.5977], ["O", 0.2452, 0.7217, 0.7663], ["O", 0.554, 0.1593, 0.7881], ["O", 0.0897, 0.1187, 0.6513], ["O", 0.7834, 0.1486, 0.7871], ["Mg", 0.7332, 0.5184, 0.5277], ["O", 0.1453, 0.1677, 0.2828], ["Mg", 0.9054, 0.382, 0.6014], ["Mg", 0.5217, 0.6087, 0.6155], ["O", 0.3541, 0.6288, 0.6142], ["Mg", 0.7734, 0.1831, 0.3417], ["Mg", 0.3948, 0.8346, 0.491], ["O", 0.1248, 0.3532, 0.4901], ["O", 0.2863, 0.9541, 0.3392], ["O", 0.7977, 0.716, 0.8844], ["O", 0.6938, 0.4264, 0.7235], ["O", 0.0765, 0.3455, 0.6017], ["O", 0.5117, 0.9418, 0.7034], ["O", 0.9961, 0.8571, 0.592], ["O", 0.879, 0.3095, 0.6851], ["Mg", 0.9519, 0.1305, 0.4104], ["O", 0.3555, 0.1983, 0.8627], ["Mg", 0.4998, 0.6691, 0.3037], ["O", 0.6942, 0.2065, 0.9095], ["Mg", 0.0893, 0.7733, 0.7485], ["O", 0.6989, 0.739, 0.6579], ["O", 0.8991, 0.2769, 0.4062], ["Zr", 0.4245, 0.988, 0.6297], ["Mg", 0.8202, 0.8275, 0.3413], ["Mg", 0.0426, 0.2667, 0.6809], ["O", 0.4083, 0.447, 0.4114], ["O", 0.0157, 0.8774, 0.704], ["O", 0.2292, 0.9647, 0.7769], ["O", 0.3544, 0.2702, 0.7571], ["Mg", 0.3899, 0.9275, 0.7699], ["O", 0.0123, 0.0856, 0.8622], ["O", 0.8, 0.5042, 0.6097], ["Zr", 0.5579, 0.6344, 0.4571], ["O", 0.8606, 0.2058, 0.2681], ["O", 0.8113, 0.024, 0.6984], ["O", 0.7561, 0.542, 0.3262], ["O", 0.3979, 0.229, 0.3433], ["O", 0.8263, 0.2243, 0.5379], ["Mg", 0.9359, 0.0784, 0.2767], ["Zr", 0.5655, 0.429, 0.3597], ["O", 0.7497, 0.8177, 0.7671], ["O", 0.4053, 0.5086, 0.5183], ["O", 0.8717, 0.4998, 0.4774], ["Mg", 0.2285, 0.0009, 0.4914], ["Mg", 0.6203, 0.8357, 0.7085], ["O", 0.1563, 0.2065, 0.4058], ["Mg", 0.7011, 0.1303, 0.7052], ["Mg", 0.7225, 0.6337, 0.7344], ["O", 0.2213, 0.7187, 0.2609], ["O", 0.3355, 0.1095, 0.6603], ["H", 0.8868, 0.2796, 0.2413], ["H", 0.8709, 0.8264, 0.2332], ["H", 0.4453, 0.1034, 0.2093], ["H", 0.1571, 0.7265, 0.236], ["H", 0.9738, 0.0714, 0.8994], ["H", 0.7099, 0.2988, 0.8973], ["H", 0.1656, 0.7541, 0.894], ["H", 0.8528, 0.8045, 0.9033]]}, "definitions": "The barrier for holes is the channel's valence edge less the insulator's, and that for electrons is the insulator's conduction edge less the channel's. By our own rule, the glass's valence edge passes over one filled level for every 20 anions, which in oxides usually puts it 0.2 to 0.7 eV under the highest, and with nitrogen can put it further. Its conduction edge passes over up to as many empty levels that are spread over fewer than ten atoms.", "run_times": ["r²SCAN and HSE06 on the channel in our DFT code, 2 runs (3 to 12 atoms): 8 to 30 s each on 16 vCPUs (AMD EPYC, Intel Xeon).", "melt, quench and vibrations of the glass with PET-MAD, 6 runs (113 atoms): 1,947 to 2,046 s each on 4 vCPUs (AMD EPYC).", "r²SCAN relaxation of the glass in our DFT code, 6 runs (113 atoms): 136 to 338 s each on 16 vCPUs (AMD EPYC, Intel Xeon).", "levels of the glass in our DFT code, once with HSE06 and twice with dielectric-dependent PBE0, 6 runs (113 atoms): 216 to 600 s each on 16 vCPUs (AMD EPYC, Intel Xeon).", "melt and quench of the film with PET-MAD, 16 runs (137 atoms): 1,889 to 3,010 s each on 4 vCPUs (AMD EPYC).", "relaxation of the sheet on the film with PET-MAD and D3, 16 runs (173 atoms): 485 to 681 s each on 4 vCPUs (AMD EPYC).", "r²SCAN+rVV10 relaxation of the stack in our DFT code, 16 runs (173 atoms): 61 to 144 s each on 16 vCPUs (AMD EPYC, Intel Xeon)."]}